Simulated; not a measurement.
{"material": "amorphous SiO₂/largely crystalline HfO₂ with an oxide layer of Sc", "family": "dipole layers between amorphous silica and largely crystalline hafnia", "design": {"dopant": "Sc", "codopant": null, "share": 50}, "added_cations_1e14_per_cm2": {"Sc": 7.26}, "method": "Learned potentials made this structure. NEP89 quenched the two films, and PET-MAD relaxed them, and then, with every mass set to 25 u, melted the middle of the stack at 5000 K, held it at 3200 K for 4.5 ps, cooled it to 1400 K in 9 ps and then to 100 K, and relaxed it. r²SCAN at 500 eV (PAW, Γ point, dipole correction) then relaxed it for up to 12 steps, towards 0.12 eV/Å. Atoms tagged 0 stayed where the potentials put them, and those tagged 2 moved as one body. The undoped stacks' and crystalline oxides' values were calculated beforehand in the DFT code, with the same PAW files. A threshold shift is the vacuum step of a blank, which is the same stack with a layer of HfO₂, less this stack's.", "check_against_measurements": "This method missed its check: for six elements, differences between mean shifts were 0.32 V off, where 0.25 was allowed and predicting no change gives 0.44. That supports a large change's direction, and not its size. The other quantities are unchecked. Measured with Sc alone, in other stacks: −0.05 V for a whole film of its oxide, with fixed charge taken out (Adachi et al., ECS Transactions 11(4), 157, 2007).", "limits": "There is no silicon channel, gate metal or fixed charge, and the layer was put at the interface by hand. The potentials have no explicit long-range electrostatics. PET-MAD's energies favour large dipoles more than r²SCAN's do, so it probably exaggerates differences between layers. The slab's free faces can set its gap. The melt's height is fixed by an assumed volume for each oxide, which the added thickness mostly repeats.", "note": "This is one small glass. Its step scatters from glass to glass by 0.6 to 1.2 V, depending on the layer, so only the mean of many is a prediction. A state's shares are as the DFT code divides it among the atoms, and another division would give other shares.", "zero_of_the_shifts": "The blank only adds HfO₂ to HfO₂, which should shift nothing, yet its vacuum step lies 0.26 ± 0.05 V from that of the stack with no layer, for an unknown cause. So the zero of these shifts is unsure by about that much, and those from the blank were mostly more negative than the measured ones. This layer's mean shift is negative from the blank and positive from the stack with no layer, so the calculation doesn't show which way it moves a threshold.", "threshold_shift_of_all_cells_V": {"mean": -0.062, "standard_error": 0.065, "cells": 127, "mean_from_the_stack_with_no_layer": 0.209}, "r2SCAN": {"vacuum_step_hafnia_less_silica_eV": -2.174, "slab_gap_eV": 3.895, "highest_filled_state_shares": {"Si": 0.02, "O": 0.94, "Hf": 0.01, "Sc": 0.03}, "lowest_empty_state_shares": {"Si": 0.0, "O": 0.39, "Hf": 0.6, "Sc": 0.01}, "threshold_shift_V": 0.666, "largest_force_left_eV_per_angstrom": 0.472, "dopants": {"Sc": {"effective_coordination_number": 4.67, "oxygen_bond_angstrom": 2.076, "share_of_its_oxygens_on_Si": 0.6, "share_of_its_oxygens_on_Hf": 0.4}}, "Si_O_Si_bridges": 39, "oxygens_on_one_Si": 18, "O_O_bonds": 0}, "structure_from_the_learned_potentials": {"cell_angstrom": [10.5, 10.5, 29.0], "elements": "Si O O O O O O Si O Si O O Si O Si Si O O O O O O O Si O Si Si Si O Si O O Si O Si O O O Si Si O O O O O O Si Si O O O O O O Si Si O O O O O Si Si O O O O Si O Si O Si O Hf Hf O Hf Hf Hf O O Hf Hf O O Hf Hf O Hf O O O O O O O Hf O Hf Hf O O O Hf O O O O O O Hf O O Hf O O O Hf O O O Hf O O O Hf O Hf O O O O O O O Hf Hf O Hf Hf O O O O O Sc O Sc O O O Sc O O O O Sc Sc Sc Sc Sc O O O", "tags": "00010101010100010110011010101001110000010110100111100011001011001011111012222121222122121121212221111221221122111111122222211221112121211221211111111111111111111111", "positions_angstrom": [[4.192, 7.309, 6.371], [10.113, 2.678, 7.047], [5.676, 0.878, 5.249], [3.84, 5.718, 12.749], [7.445, 2.252, 6.754], [2.531, 5.316, 10.539], [2.158, 2.069, 6.525], [4.321, 9.133, 11.227], [2.629, 6.923, 6.143], [2.842, 4.021, 16.613], [1.363, 6.406, 8.471], [1.972, 3.427, 13.479], [7.486, 5.762, 8.705], [6.693, 7.176, 8.592], [5.198, 10.013, 6.068], [8.072, 0.391, 9.856], [8.448, 8.192, 6.504], [7.554, 5.096, 10.166], [5.865, 10.305, 14.821], [10.499, 6.681, 6.104], [5.989, 3.708, 5.381], [1.964, 1.823, 11.491], [0.103, 4.756, 10.48], [3.377, 1.341, 7.321], [1.559, 8.996, 16.197], [1.363, 6.176, 6.844], [8.749, 1.699, 12.393], [5.959, 2.256, 6.131], [4.264, 2.51, 10.416], [1.162, 3.162, 7.207], [6.44, 9.789, 7.089], [7.72, 5.794, 12.636], [1.343, 4.966, 9.495], [8.955, 0.555, 11.26], [8.837, 1.728, 7.352], [5.156, 6.067, 6.011], [8.263, 9.516, 8.907], [6.666, 4.734, 7.751], [5.213, 7.354, 9.209], [5.323, 9.007, 13.996], [4.788, 8.552, 5.465], [4.175, 2.102, 13.167], [4.875, 6.176, 10.245], [4.737, 2.256, 7.231], [6.594, 0.736, 10.345], [1.644, 3.34, 8.762], [6.424, 5.077, 6.157], [6.891, 1.057, 14.895], [10.109, 1.978, 13.179], [10.32, 4.688, 14.048], [0.864, 1.438, 16.683], [8.926, 6.031, 8.022], [8.643, 1.626, 8.959], [3.774, 10.405, 6.737], [2.55, 1.966, 13.048], [7.425, 4.512, 11.658], [4.245, 7.67, 7.968], [7.83, 5.786, 5.656], [5.247, 8.764, 9.982], [1.404, 4.589, 6.52], [8.179, 6.3, 15.304], [7.162, 6.317, 14.072], [8.938, 6.659, 6.511], [8.978, 0.225, 6.739], [3.703, 4.8, 15.507], [2.813, 1.052, 8.818], [8.543, 3.276, 11.811], [3.093, 1.44, 10.337], [3.615, 0.057, 11.059], [3.6, 6.261, 11.273], [5.353, 9.437, 12.438], [8.029, 9.513, 7.297], [0.649, 6.775, 19.59], [9.661, 1.466, 23.324], [4.413, 9.3, 22.224], [0.914, 7.861, 23.748], [6.162, 1.465, 23.325], [0.323, 2.876, 18.112], [9.661, 6.716, 23.323], [4.395, 9.458, 20.112], [2.663, 8.183, 21.931], [7.911, 9.303, 22.227], [2.663, 6.713, 23.32], [4.62, 4.212, 20.115], [0.909, 5.42, 23.69], [0.912, 4.049, 22.222], [9.504, 5.57, 19.564], [7.907, 5.422, 23.697], [2.649, 0.202, 19.623], [1.075, 1.488, 19.433], [7.913, 2.615, 23.751], [6.021, 5.237, 14.534], [6.162, 2.935, 21.935], [9.275, 6.885, 17.808], [7.913, 7.864, 23.751], [4.412, 7.861, 23.749], [7.911, 4.052, 22.225], [4.227, 1.504, 19.79], [7.887, 8.251, 18.471], [5.987, 0.261, 19.643], [7.909, 9.82, 20.028], [2.662, 2.933, 21.93], [4.41, 2.612, 23.749], [4.468, 8.2, 18.272], [7.907, 0.173, 23.699], [9.65, 0.214, 21.74], [4.46, 6.736, 19.726], [7.872, 6.963, 19.98], [0.915, 2.611, 23.748], [2.658, 0.209, 21.738], [2.504, 5.892, 19.635], [0.929, 6.568, 16.246], [6.378, 1.831, 18.478], [4.684, 2.995, 18.531], [2.525, 7.585, 18.434], [3.281, 7.879, 11.423], [0.983, 9.527, 20.074], [0.913, 9.299, 22.223], [9.661, 8.187, 21.936], [6.157, 0.212, 21.739], [0.909, 0.17, 23.692], [4.412, 4.05, 22.222], [2.659, 5.458, 21.738], [9.143, 1.757, 18.501], [6.181, 9.442, 18.151], [6.162, 6.713, 23.324], [6.156, 5.462, 21.737], [6.243, 5.592, 19.631], [9.42, 4.353, 17.978], [3.164, 4.715, 18.067], [4.413, 0.17, 23.695], [9.287, 3.174, 15.905], [6.163, 8.186, 21.936], [6.104, 4.335, 17.802], [9.65, 5.462, 21.738], [7.782, 2.532, 17.016], [9.846, 0.207, 19.6], [9.662, 2.937, 21.936], [2.662, 1.464, 23.322], [0.617, 7.898, 17.73], [4.412, 5.419, 23.694], [1.247, 3.938, 16.461], [7.834, 4.366, 20.136], [0.877, 4.252, 19.847], [6.316, 2.46, 15.504], [2.61, 7.485, 15.364], [2.003, 1.009, 14.234], [4.544, 4.151, 13.63], [6.379, 7.759, 14.104], [8.012, 0.776, 16.033], [6.056, 3.773, 12.107], [0.451, 2.579, 14.926], [9.642, 9.366, 18.123], [3.465, 2.528, 16.926], [6.318, 6.932, 17.939], [3.346, 10.113, 17.843], [5.568, 1.782, 11.62], [2.363, 0.307, 16.113], [0.229, 3.948, 12.324], [9.82, 5.304, 15.891], [5.521, 5.743, 16.393], [4.245, 7.272, 16.487], [7.426, 1.318, 13.316], [3.79, 8.747, 14.392]]}, "structure_after_r2SCAN": {"cell_angstrom": [10.5, 10.5, 29.0], "elements": "Si O O O O O O Si O Si O O Si O Si Si O O O O O O O Si O Si Si Si O Si O O Si O Si O O O Si Si O O O O O O Si Si O O O O O O Si Si O O O O O Si Si O O O O Si O Si O Si O Hf Hf O Hf Hf Hf O O Hf Hf O O Hf Hf O Hf O O O O O O O Hf O Hf Hf O O O Hf O O O O O O Hf O O Hf O O O Hf O O O Hf O O O Hf O Hf O O O O O O O Hf Hf O Hf Hf O O O O O Sc O Sc O O O Sc O O O O Sc Sc Sc Sc Sc O O O", "tags": "00010101010100010110011010101001110000010110100111100011001011001011111012222121222122121121212221111221221122111111122222211221112121211221211111111111111111111111", "positions_angstrom": [[4.192, 7.309, 6.371], [10.113, 2.678, 7.047], [5.676, 0.878, 5.249], [3.614, 5.911, 12.885], [7.445, 2.252, 6.754], [2.482, 5.392, 10.606], [2.158, 2.069, 6.525], [4.415, 9.188, 11.239], [2.629, 6.923, 6.143], [3.296, 3.306, 16.444], [1.363, 6.406, 8.471], [1.993, 3.188, 13.577], [7.486, 5.762, 8.705], [6.693, 7.176, 8.592], [5.198, 10.013, 6.068], [8.121, 0.368, 9.842], [8.448, 8.192, 6.504], [7.604, 5.071, 10.132], [6.193, 10.263, 14.814], [10.499, 6.681, 6.104], [5.989, 3.708, 5.381], [2.063, 1.816, 11.448], [0.11, 4.684, 10.46], [3.377, 1.341, 7.321], [1.975, 8.365, 15.985], [1.363, 6.176, 6.844], [8.88, 1.652, 12.321], [5.959, 2.256, 6.131], [4.326, 2.598, 10.332], [1.162, 3.162, 7.207], [6.44, 9.789, 7.089], [7.932, 5.748, 12.559], [1.34, 4.97, 9.496], [9.048, 0.494, 11.202], [8.837, 1.728, 7.352], [5.156, 6.067, 6.011], [8.263, 9.516, 8.907], [6.666, 4.734, 7.751], [5.213, 7.354, 9.209], [5.645, 8.954, 14.033], [4.788, 8.552, 5.465], [4.285, 2.103, 13.071], [4.819, 6.261, 10.346], [4.737, 2.256, 7.231], [6.648, 0.676, 10.346], [1.644, 3.34, 8.762], [6.424, 5.077, 6.157], [7.254, 0.99, 14.847], [10.247, 1.872, 13.102], [10.459, 5.056, 13.708], [1.256, 0.749, 16.559], [8.926, 6.031, 8.022], [8.643, 1.626, 8.959], [3.774, 10.405, 6.737], [2.677, 1.823, 13.005], [7.574, 4.471, 11.608], [4.245, 7.67, 7.968], [7.83, 5.786, 5.656], [5.269, 8.777, 9.964], [1.404, 4.589, 6.52], [8.121, 5.846, 15.297], [7.303, 6.233, 13.965], [8.938, 6.659, 6.511], [8.978, 0.225, 6.739], [4.163, 4.084, 15.351], [2.813, 1.052, 8.818], [8.659, 3.219, 11.756], [3.186, 1.493, 10.294], [3.858, 0.185, 11.074], [3.5, 6.407, 11.332], [5.434, 9.333, 12.48], [8.029, 9.513, 7.297], [1.178, 6.038, 19.363], [10.215, 0.744, 23.119], [4.967, 8.577, 22.018], [1.469, 7.138, 23.542], [6.716, 0.742, 23.119], [0.951, 2.182, 18.084], [10.215, 5.993, 23.118], [4.953, 8.756, 19.893], [3.217, 7.461, 21.725], [8.465, 8.58, 22.021], [3.217, 5.99, 23.115], [5.171, 3.487, 19.904], [1.463, 4.698, 23.484], [1.466, 3.327, 22.016], [10.027, 4.883, 19.388], [8.461, 4.7, 23.491], [3.209, -0.536, 19.408], [1.642, 0.748, 19.322], [8.467, 1.892, 23.545], [5.998, 5.294, 14.176], [6.717, 2.213, 21.729], [9.8, 6.158, 17.525], [8.468, 7.142, 23.545], [4.966, 7.139, 23.544], [8.465, 3.33, 22.019], [4.779, 0.795, 19.516], [8.406, 7.545, 18.222], [6.546, -0.43, 19.417], [8.452, 9.088, 19.815], [3.216, 2.21, 21.724], [4.964, 1.889, 23.543], [4.986, 7.5, 18.019], [8.461, -0.549, 23.493], [10.204, -0.509, 21.534], [4.98, 6.051, 19.541], [8.433, 6.267, 19.742], [1.469, 1.889, 23.543], [3.212, -0.514, 21.533], [3.062, 5.199, 19.436], [1.525, 5.926, 16.028], [6.974, 1.172, 18.313], [5.254, 2.296, 18.284], [3.057, 6.917, 18.275], [3.254, 8.034, 11.438], [1.524, 8.79, 19.858], [1.467, 8.577, 22.017], [10.215, 7.465, 21.73], [6.712, -0.51, 21.533], [1.463, -0.552, 23.486], [4.966, 3.328, 22.016], [3.213, 4.736, 21.532], [9.72, 1.086, 18.372], [6.718, 8.774, 17.915], [6.716, 5.99, 23.118], [6.71, 4.739, 21.532], [6.752, 4.92, 19.453], [9.932, 3.549, 17.923], [3.694, 4.015, 17.882], [4.967, -0.552, 23.489], [9.606, 3.014, 15.588], [6.717, 7.464, 21.73], [6.73, 3.707, 17.717], [10.204, 4.74, 21.532], [8.391, 2.214, 17.059], [10.385, -0.521, 19.384], [10.216, 2.215, 21.73], [3.216, 0.741, 23.116], [1.178, 7.211, 17.515], [4.966, 4.697, 23.488], [1.693, 3.232, 16.37], [8.365, 3.666, 19.964], [1.461, 3.533, 19.724], [6.732, 2.307, 15.654], [3.109, 6.892, 15.049], [2.272, 0.656, 14.053], [4.563, 4.155, 13.352], [6.774, 7.768, 14.048], [8.559, 0.624, 15.743], [6.162, 3.779, 12.004], [0.661, 1.88, 14.945], [10.16, 8.649, 17.905], [3.9, 1.806, 16.791], [6.79, 6.263, 17.767], [3.835, 9.407, 17.605], [5.649, 1.812, 11.518], [2.867, -0.391, 15.845], [0.374, 3.882, 12.308], [10.127, 5.0, 15.588], [6.096, 5.059, 16.163], [4.711, 6.568, 16.261], [7.552, 1.326, 13.238], [4.18, 8.661, 14.656]]}, "run_times": ["melt and quench of 2 cells with the learned potential PET-MAD, 64 runs (164 atoms): 3,988 to 5,623 s each on 4 vCPUs (AMD EPYC).", "r²SCAN relaxation, 127 runs (164 atoms): 100 to 1,087 s each on 16 vCPUs (AMD EPYC, Intel Xeon).", "HSE06 single point, 4 runs (164 atoms): 388 to 533 s each on 16 vCPUs (AMD EPYC)."]}